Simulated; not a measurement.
{"formula": "Li3CePu2Se6", "space_group": "C2/m", "property": "refractive index and optical absorption", "method": {"name": "r²SCAN by independent particles, moved to HSE06's gap, without excitons, local fields, phonons or spin–orbit coupling", "program": "dft", "known_error": "We have no test on magnets, and in our tests on 54 other crystals with direct gaps over 1.2 eV, it missed the refractive index measured below the gap by 3% on average."}, "notes": ["Spin–orbit coupling, which is left out, splits a partly filled f shell, and may change the gap and this spectrum markedly.", "The onsets share the error of HSE06's gap. We have no test on such magnets, and in our tests on four magnetic dioxides of actinides HSE06 missed the measured gap by 0.3 eV on average.", "The remaining notes are on the crystal's structure and ground state.", "r²SCAN leaves the 4f electron of trivalent Ce at the Fermi level, which can make an insulator a metal. A partly filled 4f shell has several states in r²SCAN, and a calculation can end in one that is up to 0.1 eV per atom above the lowest.", "A partly filled 5f shell has several states in r²SCAN, and a calculation can end in one that is up to 0.1 eV per atom above the lowest, with another gap and another ranking of the magnetic orders.", "r²SCAN puts the filled 5f levels of plutonium too high and the empty ones too low, so the real gap may be much wider than r²SCAN's.", "r²SCAN can choose the wrong magnetic order, or give one to a crystal that really has none."], "caution": "Some of these results are doubtful; see the notes after them.", "structure": {"cell": {"a": 7.258, "b": 12.673, "c": 6.923, "beta": 110.67}, "sites": [["Li", "2a", 0, 0, 0], ["Li", "4g", 0, 0.33, 0], ["Ce", "2d", 0, 0.5, 0.5], ["Pu", "4h", 0, 0.1665, 0.5], ["Se", "4i", 0.2476, 0, 0.7566], ["Se", "8j", 0.2462, 0.1685, 0.2447]], "relaxed_in": "r²SCAN", "starting_structure": "a calculated one from the Alexandria database"}, "values": {"refractive_index_at_long_wavelengths": 2.33, "electronic_permittivity": 5.41, "refractive_index_at_589_nm": 2.44, "refractive_index_at_589_nm_by_polarisation": {"nearly perpendicular to the ab plane": 2.3, "along b": 2.5, "at 6° from a": 2.5}, "birefringence_at_long_wavelengths": 0.159, "birefringence_at_589_nm": 0.203, "abbe_number": null, "onset_of_direct_absorption_at_1_per_μm_eV": 2.49, "onset_above_band_gap_eV": 0.03, "onset_of_direct_absorption_at_10_per_μm_eV": 3.75, "direct_absorption_at_589_nm_per_μm": 0, "efficiency_of_an_ideal_solar_cell_0.5_μm_thick_by_direct_absorption_percent": 6.2}, "ground_state": {"method": "r²SCAN", "program": "dft", "energy_above_hull_meV_per_atom": 0, "magnetic_order": "antiferromagnetic", "kind_of_order_is_decided_in_this_method": false}, "notes_on_the_results": {"notes": ["Every transition is moved up by 2.10 eV, which makes the least direct gap 2.49 eV, as in HSE06. The band gap in HSE06 is 2.46 eV, and without phonons nothing is absorbed between the two.", "The transition across r²SCAN's least direct gap is forbidden or nearly so: its Kane energy 2|p|²/m is under 0.01 eV. No transition at that point up to 3.0 eV higher has a mean Kane energy of 1 eV.", "Some polarisation reaches 1 per μm at 2.49 eV, but from 2.61 to 3.05 eV none does, and only at 3.08 eV do they all. The first polarisation lies along b and the last along b, 0° apart. In between, the strongest absorption falls back to 0.00 per μm, at 2.92 eV.", "Up to 9 eV, the mean ε₂, smoothed by 0.1 eV, has peaks of 0.66 at 3.2 eV and 6.5 at 6.2 eV.", "The mean index rises by 0.0463 from 656 to 486 nm, for an Abbe number of 31.1, which doesn't count, since the crystal absorbs at or near those wavelengths.", "Sunlight (AM1.5G) offers 6.7 mA/cm² above the band gap of 2.46 eV, of which a film 500 nm thick on a mirror, with no reflection at its front, absorbs 3.2. With only the radiative loss of a perfect absorber with that gap, a film's efficiency would be 6.2%. That is as uncertain as the absorption near the edge.", "The shift exceeds the gap that it corrects, so the strength of the absorption near the edge is uncertain. Where that absorption is strong, the index is uncertain too, even at long wavelengths. In a magnet one shift for all transitions is crude, and those within an ion's own shell, which colour many such crystals, are missing. With Pu, spin–orbit coupling could lower the edge by anything from almost nothing to about 1.2 eV, and no value from this spectrum is corrected for that. If p, d or f levels of Pu form a band edge, spin–orbit coupling mixes them, which can brighten a weak or forbidden transition, though not one that parity forbids, and can shrink the spread between polarisations. r²SCAN misplaces the f levels of Ce and Pu, so the transitions from or to them are unreliable.", "A weaker band lies below the main absorption, and the onset at 1 per μm may be either's.", "The remaining notes are on the crystal's structure and ground state.", "The ground state's moments on plutonium are the spins alone, without the orbital moments that spin–orbit coupling brings. The real moments on plutonium, and their order, may be quite different, or they may vanish.", "The magnetic order is undecided, since the lowest states are too close to rank with confidence.", "The ground state's band edges weren't searched for again with spin–orbit coupling, so its gap with that may be too wide."]}, "run_times": {"this_property": ["HSE06 single point with band energies, with its SCF unconverged (24 atoms, 12 k-points, bands at 7 k-points, spin-polarised): 5.0 min on 16 vCPUs (Intel Xeon).", "HSE06 single point with band energies, 2 runs (24 atoms, 12 k-points, bands at 7 k-points, spin-polarised): 88 min to 2.6 h each on 16 vCPUs (Intel Xeon).", "PBEsol+U single point, 2 runs (24 atoms, 6 k-points, spin-polarised): 72 s to 8.2 min each on 4 vCPUs (Intel Xeon).", "PBEsol+U search for the lowest filling of the orbitals (24 atoms, 6 k-points, spin-polarised, light settings): 14 min on 4 vCPUs (Intel Xeon).", "r²SCAN single point with independent-particle optics, 2 runs (24 atoms, 90 k-points, spin-polarised): 5.8 min (1 k-point for the optics, 102 empty bands) and 71 min (181 empty bands, k·p interpolation between the k-points) on 16 vCPUs (Intel Xeon).", "Together these used 88 vCPU-hours."]}}